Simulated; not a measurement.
{"formula": "ZrNi4Ge2", "space_group": "P4_2/mnm", "property": "electric field gradients and quadrupole couplings", "method": {"name": "r²SCAN", "program": "our DFT code", "known_error": "In our tests on 74 crystals, 83 quadrupole couplings of various elements lay typically 10% from the measured ones, and within 25% four times in five, though small ones can be far off."}, "notes": ["The gradients are for atoms at rest. Vzz is the tensor's principal value of largest size. A coupling is the size of eQVzz/h, for the isotope's tabulated quadrupole moment Q (Stone, IAEA, INDC(NDS)-0833, 2021).", "The gradient at Ni is less sure than the known error says. In our repeats of gradients over 0.3 × 10²¹ V/m² that passed our other checks, our DFT code's and VASP's sizes differed by over a quarter at 17 of 48 sites of Ni and 12 of 44 of Ir, against 4% of all others."], "caution": "Some of these results are doubtful; see the notes after them.", "structure": {"cell": {"a": 7.003, "c": 3.758}, "sites": [["Zr", "2a", 0, 0, 0], ["Ni", "8i", 0.1506, 0.5924, 0], ["Ge", "4f", 0.2837, 0.2837, 0]], "relaxed_in": "r²SCAN", "starting_structure": "a calculated one from the Alexandria database"}, "values": {"sites": {"Zr": {"Vzz_1e21_V_per_m2": 1.87, "asymmetry": 0.38, "isotope": "91Zr", "quadrupole_coupling_size_MHz": 7.95, "highest_NQR_line_MHz": 2.32}, "Ni": {"Vzz_1e21_V_per_m2": 0.58, "asymmetry": 0.23, "isotope": "61Ni", "quadrupole_coupling_size_MHz": 2.26, "highest_NQR_line_MHz": 1.14}, "Ge": {"Vzz_1e21_V_per_m2": -3.09, "asymmetry": 0.43, "Vzz_axis": "along c", "isotope": "73Ge", "quadrupole_coupling_size_MHz": 14.7, "highest_NQR_line_MHz": 2.4}}}, "ground_state": {"method": "r²SCAN", "program": "our DFT code", "energy_above_hull_meV_per_atom": 31, "magnetic_order": "none"}, "notes_on_the_results": {"notes": ["By Löwdin's projections, Ge's p orbital along the axis of Vzz holds 1.13 electrons, and the two across it 1.11 each on average. These counts move charge from anions to cations, so they compare only between sites with like neighbours, and to about 0.03 electron. In our tests an imbalance of under 0.2 electron followed the gradient poorly.", "At Zr and Ni, a coarser mesh of k-points may change the gradient by up to a quarter, or by 0.04 × 10²¹ V/m² where it is small."]}, "run_times": {"this_property": ["Our DFT code, r²SCAN single point with electric field gradients (14 atoms, 1,000 k-points): 18 s on 16 vCPUs (AMD EPYC).", "Our DFT code, r²SCAN single point with electric field gradients (14 atoms, 450 k-points): 30 s on 4 vCPUs (AMD EPYC).", "Our DFT code, r²SCAN single point (14 atoms, 450 k-points): 40 s on 4 vCPUs (AMD EPYC).", "Together these used 9.5 vCPU-minutes."]}}